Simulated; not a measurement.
{"formula": "Cu3Mo2O9", "space_group": "P-1", "property": "infrared spectrum", "method": {"name": "r²SCAN, from the harmonic vibrations at Γ and the Born charges, with those charges from Berry phases, and with the electronic permittivity in PBEsol+U (U = 7 eV on Cu and 4.38 eV on Mo)", "program": "dft", "known_error": "In our tests of r²SCAN on 200 measured infrared and Raman lines of 41 crystals, half of the frequencies were within 1.6% and nine in ten within 7%, soft ones worst, but no intensity was compared with a measurement; none of those tests was on a magnet."}, "notes": ["By symmetry, the optical modes are 42Ag, seen in Raman spectra alone; and 39Au, seen in infrared spectra alone.", "Only a few kinds of bond are examined in naming a mode's motion, so it may also stretch others.", "The lines are at their harmonic, transverse frequencies. Stability away from Γ wasn't calculated. Intensities are areas, averaged over directions and for a mole of the formula as it's written. A relative one has the largest as 100, and is null where symmetry forbids the line. Only the main shares of the kinetic energy are given.", "The remaining notes are on the crystal's structure and ground state.", "r²SCAN can choose the wrong magnetic order, or give one to a crystal that really has none."], "caution": "Some of these results are doubtful; see the notes after them.", "values": {"infrared_active_lines": 39, "strongest_line_cm-1": 894, "its_intensity_km_per_mol": 1695, "total_intensity_km_per_mol": 9743, "highest_polar_longitudinal_frequency_cm-1": 984, "lines": [{"frequency_cm-1": 47, "symmetry": "Ag", "relative_intensity": null, "raman_active": true, "kinetic_energy": "O 50%, Cu 43%"}, {"frequency_cm-1": 62, "symmetry": "Ag", "relative_intensity": null, "raman_active": true, "kinetic_energy": "Cu 44%, O 40%, Mo 15%"}, {"frequency_cm-1": 66, "symmetry": "Au", "relative_intensity": 0, "raman_active": false, "kinetic_energy": "Cu 44%, O 33%, Mo 22%"}, {"frequency_cm-1": 76, "symmetry": "Ag", "relative_intensity": null, "raman_active": true, "kinetic_energy": "O 45%, Mo 38%, Cu 18%"}, {"frequency_cm-1": 79, "symmetry": "Au", "relative_intensity": 0, "raman_active": false, "kinetic_energy": "O 59%, Mo 27%"}, {"frequency_cm-1": 84, "symmetry": "Ag", "relative_intensity": null, "raman_active": true, "kinetic_energy": "O 39%, Mo 33%, Cu 28%"}, {"frequency_cm-1": 85, "symmetry": "Au", "relative_intensity": 1, "raman_active": false, "kinetic_energy": "O 48%, Cu 39%"}, {"frequency_cm-1": 95, "symmetry": "Ag", "relative_intensity": null, "raman_active": true, "kinetic_energy": "O 38%, Cu 34%, Mo 28%"}, {"frequency_cm-1": 102, "symmetry": "Ag", "relative_intensity": null, "raman_active": true, "kinetic_energy": "O 49%, Cu 32%, Mo 19%"}, {"frequency_cm-1": 103, "symmetry": "Au", "relative_intensity": 0, "raman_active": false, "kinetic_energy": "O 48%, Mo 31%, Cu 21%"}, {"frequency_cm-1": 105, "symmetry": "Ag", "relative_intensity": null, "raman_active": true, "kinetic_energy": "Mo 34%, O 34%, Cu 31%"}, {"frequency_cm-1": 112, "symmetry": "Ag", "relative_intensity": null, "raman_active": true, "kinetic_energy": "Cu 41%, Mo 31%, O 28%"}, {"frequency_cm-1": 114, "symmetry": "Au", "relative_intensity": 1, "raman_active": false, "kinetic_energy": "Cu 49%, O 32%, Mo 18%"}, {"frequency_cm-1": 123, "symmetry": "Au", "relative_intensity": 2, "raman_active": false, "kinetic_energy": "Cu 65%, O 26%"}, {"frequency_cm-1": 126, "symmetry": "Ag", "relative_intensity": null, "raman_active": true, "kinetic_energy": "Cu 59%, Mo 29%"}, {"frequency_cm-1": 131, "symmetry": "Au", "relative_intensity": 1, "raman_active": false, "kinetic_energy": "O 47%, Mo 32%, Cu 21%"}, {"frequency_cm-1": 135, "symmetry": "Ag", "relative_intensity": null, "raman_active": true, "kinetic_energy": "O 39%, Cu 36%, Mo 25%"}, {"frequency_cm-1": 142, "symmetry": "Au", "relative_intensity": 2, "raman_active": false, "kinetic_energy": "Cu 41%, O 32%, Mo 26%"}, {"frequency_cm-1": 147, "symmetry": "Ag", "relative_intensity": null, "raman_active": true, "kinetic_energy": "O 41%, Mo 33%, Cu 26%"}, {"frequency_cm-1": 159, "symmetry": "Ag", "relative_intensity": null, "raman_active": true, "kinetic_energy": "O 58%, Mo 21%, Cu 20%"}, {"frequency_cm-1": 161, "symmetry": "Au", "relative_intensity": 0, "raman_active": false, "kinetic_energy": "O 72%, Cu 22%"}, {"frequency_cm-1": 165, "symmetry": "Au", "relative_intensity": 2, "raman_active": false, "kinetic_energy": "O 48%, Cu 34%, Mo 18%"}, {"frequency_cm-1": 181, "symmetry": "Ag", "relative_intensity": null, "raman_active": true, "kinetic_energy": "O 56%, Cu 33%"}, {"frequency_cm-1": 193, "symmetry": "Au", "relative_intensity": 2, "raman_active": false, "kinetic_energy": "O 70%, Cu 24%"}, {"frequency_cm-1": 197, "symmetry": "Ag", "relative_intensity": null, "raman_active": true, "kinetic_energy": "O 46%, Cu 40%"}, {"frequency_cm-1": 199, "symmetry": "Au", "relative_intensity": 0, "raman_active": false, "kinetic_energy": "O 59%, Cu 37%"}, {"frequency_cm-1": 201, "symmetry": "Ag", "relative_intensity": null, "raman_active": true, "kinetic_energy": "O 50%, Cu 27%, Mo 24%"}, {"frequency_cm-1": 204, "symmetry": "Au", "relative_intensity": 3, "raman_active": false, "kinetic_energy": "Cu 48%, O 47%"}, {"frequency_cm-1": 221, "symmetry": "Ag", "relative_intensity": null, "raman_active": true, "kinetic_energy": "O 57%, Cu 38%"}, {"frequency_cm-1": 233, "symmetry": "Au", "relative_intensity": 3, "raman_active": false, "kinetic_energy": "O 50%, Cu 36%"}, {"frequency_cm-1": 235, "symmetry": "Ag", "relative_intensity": null, "raman_active": true, "kinetic_energy": "Cu 60%, O 37%"}, {"frequency_cm-1": 242, "symmetry": "Au", "relative_intensity": 0, "raman_active": false, "kinetic_energy": "Cu 51%, O 38%"}, {"frequency_cm-1": 258, "symmetry": "Ag", "relative_intensity": null, "raman_active": true, "kinetic_energy": "O 51%, Cu 44%"}, {"frequency_cm-1": 262, "symmetry": "Au", "relative_intensity": 0, "raman_active": false, "kinetic_energy": "O 61%, Mo 23%, Cu 17%"}, {"frequency_cm-1": 277, "symmetry": "Au", "relative_intensity": 2, "raman_active": false, "kinetic_energy": "O 71%, Mo 17%"}, {"frequency_cm-1": 277, "symmetry": "Ag", "relative_intensity": null, "raman_active": true, "kinetic_energy": "O 56%, Cu 32%"}, {"frequency_cm-1": 283, "symmetry": "Au", "relative_intensity": 2, "raman_active": false, "kinetic_energy": "O 68%, Cu 25%"}, {"frequency_cm-1": 287, "symmetry": "Ag", "relative_intensity": null, "raman_active": true, "kinetic_energy": "O 63%, Cu 22%"}, {"frequency_cm-1": 296, "symmetry": "Au", "relative_intensity": 1, "raman_active": false, "kinetic_energy": "O 67%, Cu 18%"}, {"frequency_cm-1": 302, "symmetry": "Ag", "relative_intensity": null, "raman_active": true, "kinetic_energy": "O 67%, Cu 22%"}, {"frequency_cm-1": 303, "symmetry": "Au", "relative_intensity": 2, "raman_active": false, "kinetic_energy": "O 67%, Cu 25%"}, {"frequency_cm-1": 303, "symmetry": "Ag", "relative_intensity": null, "raman_active": true, "kinetic_energy": "O 62%, Cu 33%"}, {"frequency_cm-1": 308, "symmetry": "Au", "relative_intensity": 1, "raman_active": false, "kinetic_energy": "O 78%"}, {"frequency_cm-1": 310, "symmetry": "Ag", "relative_intensity": null, "raman_active": true, "kinetic_energy": "O 81%"}, {"frequency_cm-1": 331, "symmetry": "Au", "relative_intensity": 3, "raman_active": false, "kinetic_energy": "O 77%, Cu 22%"}, {"frequency_cm-1": 335, "symmetry": "Au", "relative_intensity": 3, "raman_active": false, "kinetic_energy": "O 84%"}, {"frequency_cm-1": 335, "symmetry": "Ag", "relative_intensity": null, "raman_active": true, "kinetic_energy": "O 89%"}, {"frequency_cm-1": 338, "symmetry": "Ag", "relative_intensity": null, "raman_active": true, "kinetic_energy": "O 77%"}, {"frequency_cm-1": 352, "symmetry": "Ag", "relative_intensity": null, "raman_active": true, "kinetic_energy": "O 87%"}, {"frequency_cm-1": 365, "symmetry": "Au", "relative_intensity": 0, "raman_active": false, "kinetic_energy": "O 74%, Mo 16%"}, {"frequency_cm-1": 371, "symmetry": "Ag", "relative_intensity": null, "raman_active": true, "kinetic_energy": "O 74%, Cu 16%"}, {"frequency_cm-1": 378, "symmetry": "Au", "relative_intensity": 3, "raman_active": false, "kinetic_energy": "O 72%, Cu 15%"}, {"frequency_cm-1": 380, "symmetry": "Ag", "relative_intensity": null, "raman_active": true, "kinetic_energy": "O 80%"}, {"frequency_cm-1": 385, "symmetry": "Au", "relative_intensity": 0, "raman_active": false, "kinetic_energy": "O 79%"}, {"frequency_cm-1": 391, "symmetry": "Ag", "relative_intensity": null, "raman_active": true, "kinetic_energy": "O 80%"}, {"frequency_cm-1": 403, "symmetry": "Ag", "relative_intensity": null, "raman_active": true, "kinetic_energy": "O 81%"}, {"frequency_cm-1": 422, "symmetry": "Au", "relative_intensity": 4, "raman_active": false, "kinetic_energy": "O 71%, Mo 16%"}, {"frequency_cm-1": 450, "symmetry": "Au", "relative_intensity": 4, "raman_active": false, "kinetic_energy": "O 87%"}, {"frequency_cm-1": 457, "symmetry": "Ag", "relative_intensity": null, "raman_active": true, "kinetic_energy": "O 83%"}, {"frequency_cm-1": 473, "symmetry": "Ag", "relative_intensity": null, "raman_active": true, "kinetic_energy": "O 83%"}, {"frequency_cm-1": 490, "symmetry": "Au", "relative_intensity": 17, "raman_active": false, "kinetic_energy": "O 83%, Cu 17%"}, {"frequency_cm-1": 503, "symmetry": "Ag", "relative_intensity": null, "raman_active": true, "kinetic_energy": "O 86%"}, {"frequency_cm-1": 508, "symmetry": "Au", "relative_intensity": 25, "raman_active": false, "kinetic_energy": "O 86%"}, {"frequency_cm-1": 540, "symmetry": "Au", "relative_intensity": 32, "raman_active": false, "kinetic_energy": "O 89%"}, {"frequency_cm-1": 598, "symmetry": "Ag", "relative_intensity": null, "raman_active": true, "kinetic_energy": "O 92%"}, {"frequency_cm-1": 741, "symmetry": "Ag", "relative_intensity": null, "raman_active": true, "kinetic_energy": "O 86%", "motion": "stretches Mo–O"}, {"frequency_cm-1": 744, "symmetry": "Au", "relative_intensity": 94, "raman_active": false, "kinetic_energy": "O 86%", "motion": "stretches Mo–O"}, {"frequency_cm-1": 803, "symmetry": "Ag", "relative_intensity": null, "raman_active": true, "kinetic_energy": "O 81%, Mo 19%", "motion": "stretches Mo–O"}, {"frequency_cm-1": 806, "symmetry": "Au", "relative_intensity": 79, "raman_active": false, "kinetic_energy": "O 81%, Mo 19%", "motion": "stretches Mo–O"}, {"frequency_cm-1": 827, "symmetry": "Ag", "relative_intensity": null, "raman_active": true, "kinetic_energy": "O 80%, Mo 20%", "motion": "stretches Mo–O"}, {"frequency_cm-1": 839, "symmetry": "Au", "relative_intensity": 21, "raman_active": false, "kinetic_energy": "O 81%, Mo 19%", "motion": "stretches Mo–O"}, {"frequency_cm-1": 859, "symmetry": "Ag", "relative_intensity": null, "raman_active": true, "kinetic_energy": "O 81%, Mo 19%", "motion": "stretches Mo–O"}, {"frequency_cm-1": 861, "symmetry": "Au", "relative_intensity": 47, "raman_active": false, "kinetic_energy": "O 84%, Mo 16%", "motion": "stretches Mo–O"}, {"frequency_cm-1": 871, "symmetry": "Au", "relative_intensity": 82, "raman_active": false, "kinetic_energy": "O 83%, Mo 17%", "motion": "stretches Mo–O"}, {"frequency_cm-1": 871, "symmetry": "Ag", "relative_intensity": null, "raman_active": true, "kinetic_energy": "O 82%, Mo 18%", "motion": "stretches Mo–O"}, {"frequency_cm-1": 894, "symmetry": "Au", "relative_intensity": 100, "raman_active": false, "kinetic_energy": "O 84%, Mo 16%", "motion": "stretches Mo–O"}, {"frequency_cm-1": 903, "symmetry": "Ag", "relative_intensity": null, "raman_active": true, "kinetic_energy": "O 84%, Mo 16%", "motion": "stretches Mo–O"}, {"frequency_cm-1": 925, "symmetry": "Au", "relative_intensity": 10, "raman_active": false, "kinetic_energy": "O 98%", "motion": "stretches Mo–O"}, {"frequency_cm-1": 927, "symmetry": "Ag", "relative_intensity": null, "raman_active": true, "kinetic_energy": "O 99%", "motion": "stretches Mo–O"}, {"frequency_cm-1": 953, "symmetry": "Ag", "relative_intensity": null, "raman_active": true, "kinetic_energy": "O 96%", "motion": "stretches Mo–O"}, {"frequency_cm-1": 956, "symmetry": "Au", "relative_intensity": 22, "raman_active": false, "kinetic_energy": "O 96%", "motion": "stretches Mo–O"}]}, "structure": {"cell": {"a": 7.274, "b": 7.779, "c": 8.066, "alpha": 66.25, "beta": 89.91, "gamma": 66.54}, "sites": [["Cu", "2i", 0.0691, 0.1537, 0.4751], ["Cu", "2i", 0.1311, 0.7847, 0.9085], ["Cu", "2i", 0.2895, 0.905, 0.2689], ["Mo", "2i", 0.2042, 0.285, 0.8125], ["Mo", "2i", 0.4381, 0.3292, 0.2921], ["O", "2i", 0.0287, 0.0185, 0.3346], ["O", "2i", 0.1225, 0.5397, 0.7856], ["O", "2i", 0.0923, 0.2896, 0.6178], ["O", "2i", 0.1371, 0.1271, 0.0227], ["O", "2i", 0.2566, 0.5941, 0.1625], ["O", "2i", 0.3073, 0.1705, 0.3593], ["O", "2i", 0.3885, 0.7599, 0.8407], ["O", "2i", 0.4231, 0.6969, 0.5134], ["O", "2i", 0.4686, 0.1776, 0.8272]], "relaxed_in": "r²SCAN", "starting_structure": "a calculated one from the Materials Project"}, "ground_state": {"method": "r²SCAN", "program": "dft", "energy_above_hull_meV_per_atom": 2, "magnetic_order": "antiferromagnetic"}, "notes_on_the_results": {"notes": ["HSE06 gave no electronic permittivity. One of its runs stopped before its end. So PBEsol stood in for HSE06, with a U of 7 eV on Cu and 4.38 eV on Mo. In our tests PBEsol+U's value was 8 to 34% above HSE06's in seven magnets, and 81% in one with a narrow gap, so it doesn't compare well with another crystal's in HSE06.", "The second strongest line, at 744 cm⁻¹, is 94% as strong as the strongest, so a small error could make them change places.", "The Born charges, as means over directions and each element's atoms, are 2.14 for Cu, 4.39 for Mo and −1.69 for O. A line's dipole needn't follow from the mean Born charges, since their principal values run from 1.40 to 2.73 for Cu, from 3.35 to 5.12 for Mo and from −4.42 to −0.52 for O.", "The remaining notes are on the crystal's structure and ground state.", "Without a U, the gap in r²SCAN of a compound with moments on an open d shell can be several times too narrow."]}, "run_times": {"this_property": ["r²SCAN finite-difference Γ-point phonons with their ground state (56 atoms, 36 k-points, spin-polarised): 11 h on 16 vCPUs (AMD EPYC).", "r²SCAN single point with Berry-phase polarisation, 85 runs (56 atoms, 100 k-points, spin-polarised): 12 to 20 min each on 32 vCPUs (AMD EPYC), summing to 24 h.", "HSE06 single point (56 atoms, 12 k-points, spin-polarised): 46 min on 16 vCPUs (AMD EPYC).", "HSE06 DFPT permittivity and Born charges with their ground state, unfinished (56 atoms, 12 k-points, spin-polarised): 20 h on 32 vCPUs (AMD EPYC).", "PBEsol+U single point, 3 runs (56 atoms, spin-polarised): from 28 s (18 k-points) to 3.1 min (60 k-points) on 16 vCPUs, summing to 4.8 min.", "PBEsol+U search for the lowest filling of the orbitals (56 atoms, 4 k-points, spin-polarised, light settings): 2.9 min on 4 vCPUs (AMD EPYC).", "PBEsol+U single point with band energies, 3 runs (56 atoms, 60 k-points, spin-polarised): from 3.0 min (bands at 15 k-points) to 5.2 min (bands at 95 k-points) on 16 vCPUs (AMD EPYC), summing to 13 min.", "PBEsol+U DFPT permittivity and Born charges with their ground state (56 atoms, 24 k-points, 96-point k-mesh for the field's response in a reduced basis, spin-polarised): 32 min on 32 vCPUs (AMD EPYC).", "Together these used 1615 vCPU-hours."]}}